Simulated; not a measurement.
{"formula": "Ga2O3", "space_group": "R-3c", "property": "large polarons", "method": {"name": "r²SCAN, by Fröhlich's model and Feynman's solution of it, from the band masses, the Born charges and the vibrations at Γ", "program": "dft", "known_error": "In our tests on six simple semiconductors and halides, the electrons' coupling lay within 20% of the value that follows from measurements in five (listed by Devreese, arXiv:cond-mat/0004497) and was half of it in CuCl (whose measured phonon we took from memory), and holes, edges of d or f bands and compounds of Pb, Bi or Po weren't tested."}, "notes": ["Masses are in electron masses, at the polar phonons' energy from each band edge, and α is the Fröhlich coupling. The model leaves out short-range forces, which can trap a carrier whatever its α.", "Here k is in the reciprocal vectors of the cell that is given.", "The remaining notes are on the crystal's structure and ground state.", "The measured crystal that matches it was made under high pressure, and may be only metastable at normal pressure.", "A real form can lie above another if it is made at high pressure or temperature. DFT can also misrank two forms, as r²SCAN puts rutile above anatase, and hcp Co above bcc.", "The gap in r²SCAN is typically 20 to 30% too narrow, by our tests."], "caution": "The crystal's structure or ground state is in some doubt; see the notes after the results.", "values": {"electron_frohlich_coupling": 1.18, "electron_polaron_binding_meV": 96, "electron_polaron_mass_m_e": 0.32, "hole_frohlich_coupling": 3.45, "hole_polaron_binding_meV": 289, "hole_polaron_mass_m_e": null, "mean_longitudinal_polar_phonon_meV": 80}, "structure": {"cell": {"a": 4.984, "c": 13.443}, "sites": [["Ga", "12c", 0, 0, 0.1446], ["O", "18e", 0.3036, 0, 0.25]], "relaxed_in": "r²SCAN", "starting_structure": "a measured one from the Crystallography Open Database"}, "ground_state": {"method": "r²SCAN", "program": "dft", "energy_above_hull_meV_per_atom": 18, "magnetic_order": "none"}, "notes_on_the_results": {"notes": ["ε∞ is 4.01 and ε₀ is 14.1, and 1/ε∞ − 1/ε₀, as a mean over directions, is 0.178. The longitudinal polar modes that screen most lie between 52 and 87 meV.", "Electrons, at Γ: the conductivity mass is 0.26, and α uses ⟨√m⟩² = 0.25. Summed over the polar modes, α is 1.18, and with a mean phonon of 80 meV the length √(ħ/2mω) is 13.7 Å. The polaron is bound by 95.7 meV, and its mass is 0.32.", "Holes, at a point near k = (0.17, 0.17, 0): the conductivity mass is 2.1, and α uses ⟨√m⟩² = 2.2. Summed over the polar modes, α is 3.45, and with a mean phonon of 80 meV the length √(ħ/2mω) is 4.7 Å. The polaron is bound by 289 meV, and its mass is 5.8. With the band's anisotropy, the coupling adds to the polaron's mass, to first order, as α = 4.55 would in a round band. By direction and band, the masses run from about 0.73 to 8.3 or more, so one mass stands for them only roughly. So heavy a carrier, with so short a length, may really be a small polaron, which this model doesn't describe. The band is no ellipsoid, and by a rough estimate its warping could change the polaron's mass by over a fifth. So the polaron's mass counts as no value. Another valley at the zone-boundary point k = (0, 0.5, 1), 0.15 eV further from the gap, is left out.", "Each band within 0.12 eV of an edge is calculated out to 0.4 Å⁻¹ from it, and interpolated smoothly between the calculated directions. The conductivity mass is from the carriers' mean squared speed in those bands, by Boltzmann's weights. Their kT is set to two fifths of the phonons' energy, so that a parabolic band's current would be carried at that energy.", "For the coupling and the range of masses, a band is taken as a parabola in each direction, which understates α and the polaron's mass where it flattens further out. Where it doesn't reach the phonons' energy, the parabola is fitted where it comes nearest to that, and is rough. In the coupling, a split-off band counts by its Boltzmann factor at 300 K, or is left out if it's over 0.04 eV away and flat in some direction. A polaron's mass is the conductivity mass times the factor that Feynman's whole solution gives for the ellipsoid that best fits its band.", "The remaining notes are on the crystal's structure and ground state.", "The crystal lies 18 meV per atom above another structure of this formula, a measured one (COD 2004987) in space group C2/m."]}, "run_times": {"this_property": ["r²SCAN DFPT Γ-point phonons, permittivity and Born charges with their ground state (10 atoms, 98 k-points, 128-point k-mesh for the field's response in a reduced basis): 3.2 min on 4 vCPUs (AMD EPYC 9R45).", "r²SCAN single point with band energies, 5 runs (10 atoms, 98 k-points): from 4 s (bands at 25 k-points) to 15 s (bands at 197 k-points) on 4 vCPUs, summing to 42 s.", "Together these used 16 vCPU-minutes."]}}